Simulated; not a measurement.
{"material": "amorphous Sb₄₄S₅₆", "nominal_atomic_percent": {"S": 56.0, "Sb": 44.0}, "how_its_cells_were_made": "A learned potential (a NEP) cooled 6 melts of about 100 atoms (starting temperature 1200 K) at 0.7 K/ps, under 0.3 GPa, and another, PET-MAD, annealed them. VASP, in r²SCAN+rVV10 without spin, then relaxed each glass's atoms and volume at 0 K. The melts were cooled under a load, which was chosen to bring six trial glasses near their measured densities. So fast a quench leaves more disorder than a real glass has, and the composition may really crystallise or unmix.", "cell": "Number 4 of 6. One cell's values scatter about the glass's.", "atoms_in_the_cell": {"S": 56, "Sb": 44}, "structure": {"method": "A learned potential's quench, last relaxed in r²SCAN+rVV10 by our DFT code.", "cubic_cell_side_angstrom": 14.045, "positions_angstrom": {"S": [[2.52, 2.56, 6.08], [12.81, 10.51, 4.29], [10.17, 7.81, 4.05], [5.61, 11.4, 0.82], [7.81, 13.25, 12.5], [10.47, 4.31, 2.14], [4.83, 3.46, 12.13], [0.27, 3.0, 1.32], [3.06, 9.86, 12.91], [1.09, 0.19, 7.84], [3.72, 1.94, 9.41], [5.08, 8.85, 6.72], [7.05, 12.78, 4.73], [12.23, 7.3, 11.88], [10.54, 4.46, 5.62], [9.63, 1.91, 13.85], [12.56, 13.74, 9.52], [9.25, 13.14, 1.96], [7.48, 4.64, 0.0], [11.33, 3.32, 11.03], [8.82, 6.6, 11.04], [0.93, 9.38, 10.34], [4.61, 5.19, 7.28], [7.87, 2.71, 10.94], [0.76, 4.32, 11.9], [7.84, 2.11, 3.12], [11.55, 10.27, 10.4], [2.14, 11.51, 5.52], [4.62, 0.77, 4.04], [11.96, 9.38, 1.09], [1.06, 14.0, 3.1], [8.82, 10.33, 6.64], [7.97, 5.1, 7.87], [0.8, 6.58, 0.97], [13.94, 5.26, 4.37], [8.13, 13.57, 8.41], [13.46, 11.62, 13.11], [13.37, 10.83, 7.57], [10.35, 7.52, 7.82], [3.93, 11.46, 9.3], [4.01, 6.45, 13.67], [10.22, 2.06, 8.09], [1.75, 6.99, 6.86], [9.68, 7.18, 0.38], [1.29, 10.65, 1.79], [3.81, 6.67, 3.83], [1.86, 0.17, 11.4], [7.64, 10.55, 9.88], [13.42, 4.11, 7.68], [6.15, 2.12, 6.87], [6.76, 8.98, 3.53], [7.25, 5.32, 4.09], [10.68, 13.32, 5.53], [3.44, 1.21, 0.54], [6.63, 8.52, 13.04], [4.88, 3.8, 1.9]], "Sb": [[2.95, 9.48, 8.16], [1.23, 13.43, 13.66], [9.21, 11.59, 4.51], [13.91, 12.43, 5.76], [4.72, 3.43, 5.31], [5.71, 6.11, 2.33], [13.5, 4.8, 13.96], [7.94, 7.45, 5.14], [5.43, 12.58, 12.74], [13.43, 6.84, 6.23], [11.28, 11.84, 8.5], [4.42, 9.0, 4.4], [9.93, 1.37, 10.48], [9.64, 9.06, 2.02], [5.99, 6.14, 12.21], [6.92, 2.32, 13.22], [0.8, 12.67, 9.75], [3.49, 0.64, 7.34], [12.72, 3.31, 5.57], [10.15, 1.82, 2.27], [10.03, 8.4, 12.26], [4.73, 9.02, 0.5], [12.82, 8.27, 9.68], [9.22, 11.81, 13.91], [8.1, 7.41, 8.77], [13.02, 11.52, 1.81], [5.64, 3.43, 8.93], [5.39, 10.2, 10.98], [2.05, 7.79, 11.94], [13.6, 2.25, 11.2], [12.93, 1.16, 13.89], [6.91, 11.48, 7.71], [2.71, 1.87, 2.82], [0.48, 8.7, 4.23], [12.98, 6.95, 2.53], [11.42, 12.9, 12.4], [4.02, 7.34, 9.88], [6.75, 14.03, 2.56], [2.69, 12.19, 3.18], [3.26, 3.77, 14.01], [10.0, 4.45, 13.8], [2.4, 5.24, 8.46], [10.49, 4.88, 8.06], [8.8, 0.8, 6.43]]}}, "density": {"method": "The volume that VASP's r²SCAN+rVV10 gave after the learned potential's quench.", "known_error": "It was about 4% under the measured density in 32 chalcogenide glasses and films.", "g_per_cm3": 4.29}, "thermal_conductivity": {"method": "Calculated by the harmonic theory of Allen and Feldman, in r²SCAN+rVV10 without spin, by our plane-wave PAW DFT code. That relaxed the cell's atoms again at its volume, to 0.003 eV/Å, and found its force constants by perturbation theory, at 300 eV and Γ. They were interpolated to 4×4×4 wavevectors, with the long-ranged forces of the Born charges. A mode's diffusivity sums its couplings to the others by the heat flux, and we gave that sum's delta function a Gaussian's standard deviation of 0.46 meV, which is four spacings of the lower half of the modes. The modes have Bose–Einstein statistics, and the structure is frozen at every temperature. Anharmonicity, the long free paths of sound waves, any electrons' heat and a film's interfaces are left out.", "known_error": "It usually reads low, and it failed its check on changes. For about 35 chalcogenide glasses and films at room temperature, it gave a median of about 0.75 of the measured value, and 0.6 to 1.15 for eight in ten. Most bulk selenides read about 0.7, as did Ge₂Sb₂Te₅, the best-measured film, while one laboratory's films and two Te-rich glasses mostly read high. It followed the changes among bulk Ge–Ga–Se glasses, but among like tellurides it did worse than assuming none. Other temperatures are unchecked, and many such glasses soften or crystallise below 600 K.", "at_300_k_w_per_m_k": 0.223, "along_x_y_and_z_at_300_k_w_per_m_k": [0.214, 0.226, 0.231], "by_temperature_w_per_m_k": {"100 K": 0.173, "150 K": 0.198, "200 K": 0.212, "250 K": 0.219, "300 K": 0.223, "400 K": 0.228, "500 K": 0.23, "600 K": 0.232}}, "dielectric_response": {"method": "Perturbation theory in r²SCAN+rVV10 by our DFT code, on one shifted k-point, with the ions' part from the harmonic modes at Γ. One soft mode can dominate that part in a cell.", "known_error": "These weren't checked against measurements, and defect levels in a quenched cell's gap can inflate them. In 99 chalcogenide cells the electronic constant was a median 6% above that of a method in VASP, and the static one 9%.", "electronic_dielectric_constant": 9.47, "static_dielectric_constant": 25.3, "mean_born_charges_e": {"S": -2.29, "Sb": 2.91}}, "run_times": ["r²SCAN+rVV10 relaxation, perturbation theory with a field and Allen–Feldman sums in our DFT code (100 atoms): 743 s on 16 vCPUs (Intel Xeon)."]}